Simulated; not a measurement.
{"formula": "LaSe2", "space_group": "P2_1/c", "property": "point defect", "of": {"defect": "N on Se's site", "site": ["Se", "4e", 0.4978, 0.6762, 0.384]}, "method": {"name": "r²SCAN+rVV10 supercell at one k-point, searched from several starting structures in PBEsol, corrected for its size, and set against HSE06's band edges", "program": "VASP 6.6.1, with our DFT code for the band edges and the permittivity, and pydefect 0.10.1 for the correction", "known_error": "Twenty-four acceptors' levels were 0.26 eV from measured ones on average, and mostly too deep; formation energies were 0.5 eV off for Schottky and Frenkel pairs, nearly all in halides, and a like calculation of neutral oxygen vacancies was 0.8 eV off."}, "notes": ["N₂ is taken as no richer than at 1000 K and 1 bar, and all else is at 0 K.", "Only the nearest neighbours are listed, so longer bonds may be left out."], "caution": "Some of these results are doubtful; see the notes after them.", "values": {"host_band_gap_eV": 0.68, "stable_charges": [0, -1], "transition_levels": [{"charges": "0/-1", "above_valence_band_eV": 0.01, "below_conduction_band_eV": 0.67, "kind": "shallow acceptor"}], "formation_energy_with_fermi_level_at_valence_band_top_eV": {"+1": 4.13, "0": 3.55, "-1": 3.56}, "formation_energy_with_fermi_level_in_mid_gap_eV": 3.22, "growth_for_these_energies": {"favours_the_defect": "most", "chemical_potentials_from_elements_at_0_K_eV": {"N": -1.03, "Se": -0.32}, "in_equilibrium_with": ["N₂ gas at 1000 K and 1 bar", "solid La₁₀Se₁₉ from the Materials Project"]}}, "structure": {"cell": {"a": 8.585, "b": 4.262, "c": 8.516, "beta": 90.16}, "sites": [["La", "4e", 0.2236, 0.2211, 0.3727], ["Se", "4e", 0.1344, 0.7418, 0.1253], ["Se", "4e", 0.4978, 0.6762, 0.384]], "relaxed_in": "r²SCAN+rVV10", "starting_structure": "a calculated one from the Materials Project"}, "ground_state": {"method": "r²SCAN+rVV10", "program": "our DFT code", "energy_above_hull_meV_per_atom": 0, "magnetic_order": "none"}, "notes_on_the_results": {"notes": ["Charges from +1 to −1 were calculated, in a supercell of 48 atoms whose images lie 12.0 Å apart. There, at one mean-value k-point, away from Γ, VASP relaxed eight defect structures with PBEsol, and then, with r²SCAN+rVV10, the best at each charge that the defect held. A relaxation stops, often at its first step in the second functional, once it is predicted to gain under 4 meV more in the first or 8 meV in the second, and that gain is counted. One that runs out of steps may have up to 50 meV left. The size correction (after Kumagai and Oba) uses a static permittivity of 17 to 41 by axis. Of two sites it is on the one that is lowest at a charge of −1, by 0.39 eV in PBEsol. Its other charges were started only there, and on another site its levels may differ.", "Aligned by the mean electrostatic potential, HSE06's valence-band top lies 0.18 eV below r²SCAN+rVV10's, and its conduction-band bottom 0.05 eV above r²SCAN+rVV10's, whose gap is 0.44 eV with the supercell's settings. Unless it is said below, a deep level stays put while those edges move, so its depth changes by that edge's shift.", "The level (0/−1) is shallow: no deeper state of its hole was found by a search that began in PBEsol, and a hydrogen-like model with a calculated band mass of 0.32 free-electron masses binds it by under 0.01 eV. No positive state was found to be stable in the gap (though the crossing (+1/−1) lies only 0.29 eV inside the valence band).", "At a charge of −1, it has 2 Se at 1.91 to 1.99 Å, where Se had 1 Se at 2.48 Å, and lies 0.7 Å off the site.", "At a charge of +1 it or the atoms near it can rearrange, but the best such structure that was found misses being stable by 0.58 eV where it comes nearest: it has 1 Se at 1.76 Å, where Se had 1 Se at 2.48 Å, and lies 0.6 Å off the site.", "Much of the conduction-band bottom lies on La, whose 4f levels r²SCAN+rVV10 misplaces, so the defect's levels are less sure than usual.", "The remaining notes are on the crystal's structure and ground state.", "In r²SCAN+rVV10, a gap as narrow as this crystal's is often half the real one, or less."]}, "run_times": {"this_property": ["Our DFT code, r²SCAN single point, 2 runs (12 atoms): 10 s (36 k-points) and 18 s (108 k-points) on 4 vCPUs (AMD EPYC).", "Our DFT code, r²SCAN single point with band energies (12 atoms, 72 k-points, bands at 147 k-points): 20 s on 16 vCPUs (AMD EPYC).", "Our DFT code, r²SCAN single point with band energies, 3 runs (12 atoms, 72 k-points): from 13 s (bands at 4 k-points) to 19 s (bands at 31 k-points) on 4 vCPUs (AMD EPYC), summing to 49 s.", "Our DFT code, HSE06 single point with band energies (12 atoms, 72 k-points, bands at 2 k-points): 6.6 min on 16 vCPUs (AMD EPYC).", "Our DFT code, r²SCAN DFPT Γ-point phonons, permittivity and Born charges with their ground state (12 atoms, 72 k-points, 270-point k-mesh for the density and further k-points of its own for the field's response): 4.4 min on 16 vCPUs (AMD EPYC).", "pydefect, finite-size charge corrections, 8 runs: 2 to 3 s each on 4 vCPUs (AMD EPYC), summing to 18 s.", "Its runs, timed or not, include those on the perfect crystal, and any on an element, but not those behind its hull of competing phases."]}}